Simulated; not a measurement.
{"formula": "Rb3MnCl5", "space_group": "I4/mcm", "property": "relaxed structure and formation energy", "method": {"name": "r²SCAN+U+rVV10 (U = 1.7 eV on Mn)", "program": "dft", "known_error": "On oxides and halides with a U in our tests, it missed measured formation enthalpies by 0.03 eV per atom and volumes by 2% on average. Its competing phases and elements may have used any of our builds. Put on one zero, their energies agreed within 0.13 meV per atom in nine of ten, but about one magnetic run in fifty ended in another state."}, "notes": ["A learned potential took the relaxation's first steps, and DFT finished it. No distortion of lower symmetry was looked for, except any that an order of spins or orbitals brings, so the crystal may be unstable against one.", "The hull is built from a list of measured and predicted phases of these elements, in the same method. Most of those were relaxed by a learned potential and then loosely by DFT, which in a few left the potential's cell as it was.", "The energies of the metals with a U, and of O₂, F₂ and Cl₂, each have a shift that is fitted to measured formation enthalpies.", "A label such as Rb1 counts that element's sites, in the structure's order.", "The formation energy is relative to bcc Rb, Mn's fitted energy and Cl₂'s fitted energy.", "Our list of phases has no other structure of this formula, so none was compared.", "In our tests on five chlorides and bromides, the gap in r²SCAN with a U was up to 1.5 eV too narrow.", "r²SCAN+U+rVV10 can choose the wrong magnetic order, or give one to a crystal that really has none."], "structure": {"cell": {"a": 8.614, "c": 14.517}, "sites": [["Rb", "4a", 0, 0, 0.25], ["Rb", "8h", 0.1569, 0.6569, 0], ["Mn", "4b", 0, 0.5, 0.25], ["Cl", "4c", 0, 0, 0], ["Cl", "16l", 0.1521, 0.6521, 0.3493]], "relaxed_in": "r²SCAN+U+rVV10 (U = 1.7 eV on Mn)", "before_relaxation": {"source": "a calculated one from the Alexandria database", "space_group": "I4/mcm", "cell": {"a": 9.009, "c": 14.637}, "sites": [["Rb", "4a", 0, 0, 0.25], ["Rb", "8h", 0.1653, 0.6653, 0], ["Mn", "4b", 0, 0.5, 0.25], ["Cl", "4c", 0, 0, 0], ["Cl", "16l", 0.1447, 0.6447, 0.3485]]}}, "values": {"formation_energy_eV_per_atom": -2.053, "energy_above_hull_meV_per_atom": 19, "band_gap_eV": 4.93, "gap_is_direct": true, "least_direct_gap_eV": 4.93, "density_g_per_cm3": 3.01, "volume_Å3_per_atom": 29.93, "magnetic_order": "antiferromagnetic", "kind_of_order_is_decided_in_this_method": true, "net_moment_μB_per_formula_unit": 0.0, "dimensions_of_bonding": 3, "is_polar": false, "nearest_neighbours_Å": {"Mn–Cl": 2.35, "Rb–Cl": 3.19}, "neighbours": {"Rb1": "10 Cl (8 at 3.57 and 2 at 3.63 Å)", "Rb2": "8 Cl (2 at 3.19, 2 at 3.25 and 4 at 3.45 Å)", "Mn": "4 Cl at 2.35 Å [MnCl₄ tetrahedron, angles 104 to 112°]", "Cl1": "6 Rb (4 at 3.25 and 2 at 3.63 Å)", "Cl2": "1 Mn at 2.35 Å and 5 Rb (1 at 3.19, 2 at 3.45 and 2 at 3.57 Å)"}, "shortest_distances_of_other_pairs_Å": {"Rb–Rb": 3.82}, "lowest_mixture_of_other_formulas": [{"formula": "Rb2MnCl4", "space_group": "I4/mmm", "share_of_atoms": 0.778, "formation_energy_eV_per_atom": -2.027, "structure_is_from": "the Materials Project"}, {"formula": "RbCl", "space_group": "Pm-3m", "share_of_atoms": 0.222, "formation_energy_eV_per_atom": -2.226, "structure_is_from": "the Materials Project"}], "energy_above_that_mixture_meV_per_atom": 19}, "notes_on_the_results": {"notes": ["The lowest orders that were compared lie within 1 meV per magnetic atom of each other, so in this method the crystal would order only below about 10 K, if at all, unless other pairs of spins couple more strongly.", "The RbCl in the mixture lies 5 meV per atom below its usual form, which is in space group Fm-3m (COD 9009736).", "The relaxed crystal is itself among the listed phases, one built by analogy with a form of Cs₃MnCl₅.", "Occupations of the d shells' natural orbitals, out of 1 for each spin, with U = 1.7 eV on Mn: Mn, majority 1.00 × 2, 0.99 × 3 and minority 0.08 × 2, 0.07, 0.04 × 2.", "The band gap is direct, at Γ."]}, "run_times": {"relaxation_and_ground_state": ["The learned potential PET-OMat, first guess at the structure, which DFT may not use (18 atoms): 7 s on 4 vCPUs (Intel Xeon).", "r²SCAN+U+rVV10 single point, 4 runs (18 atoms, spin-polarised): from 13 s (16 k-points, light settings) to 20 s (32 k-points, light settings) on 4 vCPUs (Intel Xeon), summing to 66 s.", "r²SCAN+U+rVV10 single point, 7 runs (spin-polarised): from 6 s (36 atoms, 8 k-points, light settings) to 38 s (36 atoms, 16 k-points, light settings) on 16 vCPUs, summing to 1.8 min.", "r²SCAN+U+rVV10 relaxation (18 atoms, 16 k-points, spin-polarised, 6 steps): 12 s on 16 vCPUs (Intel Xeon).", "r²SCAN+U+rVV10 single point with band energies, 2 runs (18 atoms, 75 k-points, spin-polarised): 11 s (bands at 3 k-points) and 17 s (bands at 37 k-points) on 16 vCPUs (AMD EPYC).", "Together these used 44 vCPU-minutes."]}}